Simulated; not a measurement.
{"formula": "VTe2", "space_group": "C2/m", "property": "magnetic moments under pressure", "method": {"name": "r²SCAN+rVV10, from cells of slightly less and more volume with the shape and atoms relaxed, at 0 K", "program": "dft", "known_error": "In our tests of r²SCAN on three strongly magnetic metals, the net moment's fall with pressure was within 12% of the measured one in two of them, but three times too small in YFe₂, and in 29 crystals whose d ln m/d ln V was 1 or more, another meta-GGA found no magnetic order in half, and typically differed by a factor of two in the rest."}, "notes": ["Its molecules, chains or layers are only weakly bound to one another, so the modulus, and any slope per GPa, is rough.", "The values leave out spin–orbit coupling.", "The remaining notes are on the crystal's structure and ground state.", "A real form can lie above another if it is made at high pressure or temperature. DFT can also misrank two forms, as r²SCAN puts rutile above anatase, and hcp Co above bcc.", "r²SCAN+rVV10 can give a metal moments that are too large, or that the real one lacks, and can choose the wrong order.", "r²SCAN's large moments on V made several metals' volumes over 5% too large in our tests."], "caution": "Some of these results are doubtful; see the notes after them.", "values": {"log_moment_slope_with_log_volume": 0.66, "hydrostatic_bulk_modulus_GPa": 33.0}, "structure": {"cell": {"a": 14.32, "b": 3.788, "c": 9.067, "beta": 108.32}, "sites": [["V", "2a", 0, 0, 0], ["V", "4i", 0.3516, 0, 0.6946], ["Te", "4i", 0.0158, 0, 0.3064], ["Te", "4i", 0.2956, 0, 0.3733], ["Te", "4i", 0.3583, 0, 0.9842]], "relaxed_in": "r²SCAN+rVV10", "starting_structure": "a calculated one from the Materials Project"}, "ground_state": {"method": "r²SCAN+rVV10", "program": "dft", "energy_above_hull_meV_per_atom": 93, "magnetic_order": "ferromagnetic", "kind_of_order_is_decided_in_this_method": false}, "notes_on_the_results": {"notes": ["With 2% less and more volume (steps of 0.02 in ln V), and the shape and atoms relaxed, in the same magnetic order, the pressure changes by +0.72 and −0.61 GPa, which is a bulk modulus of 33.0 GPa. Each 1% of volume changes a by 0.52%, b by 0.23% and c by 0.32%, and the angles too.", "The integral of the spin density's size, which is 0.79 μB per atom, changes by −1.37% when squeezed and by +1.26% when stretched, so d ln m/d ln V is 0.66. The net moment changes by −0.011 and +0.010 μB per formula unit.", "Its elastic constants didn't settle whether the structure is mechanically stable, and these results are for it with its symmetry kept.", "The remaining notes are on the crystal's structure and ground state.", "The crystal lies 93 meV per atom above another structure of this formula, one built by analogy with a form of MnTe₂, in space group Pa-3.", "The magnetic order is undecided, since the lowest states are too close to rank with confidence."]}, "run_times": {"this_property": ["r²SCAN+rVV10 relaxation in a fixed cell, 9 runs (9 atoms, 480 k-points, spin-polarised): from 59 s (1 step) to 6.7 min (5 steps) on 16 vCPUs (AMD EPYC), summing to 22 min."]}}